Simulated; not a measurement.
{"formula": "AgIn0.125Ga0.875Se2", "space_group": "I-42d", "property": "random alloy", "of": {"alloy": "AgIn1-xGaxSe2", "x": 0.875}, "method": {"name": "r²SCAN+rVV10 on a special quasirandom cell of 96 atoms, at 0 K and without the entropy of mixing; the gap is HSE06's without spin–orbit coupling, self-consistent on one k-point, plus what a dense mesh adds in the end members, and with degenerate band edges averaged", "program": "The DFT code, and icet 4.0 for the arrangement", "known_error": "In our tests on 14 alloys of tetrahedral semiconductors, the gap (with spin–orbit coupling, where that was calculated) was on average 0.2 eV narrower than the measured one (mostly at low temperature); and six alloys' interaction parameters lay on average 0.03 eV from those fitted to phase diagrams, usually above."}, "notes": ["The gap with spin–orbit coupling is HSE06's, less the 0.03 eV that the coupling takes from the end members' gaps in r²SCAN+rVV10, in proportion.", "In our tests two codes' mixing energies differed by up to 1.3 meV per atom, which here would be 0.05 eV in the interaction parameter.", "The cell holds only 3 In atoms, so it is a rough stand-in for a random alloy, above all for the bowing.", "The distances are means over each shared site's 4 nearest atoms.", "The formation energy is relative to fcc Ag, α-Ga, fcc In and trigonal Se."], "structure": {"cell": {"a": 6.004, "c": 11.024}, "sites": [["Ag", "4a", 0, 0, 0], [{"In": 0.125, "Ga": 0.875}, "4b", 0, 0, 0.5], ["Se", "8d", 0.2779, 0.25, 0.125]], "relaxed_in": "r²SCAN+rVV10", "starting_structure": "one between the relaxed AgInSe2 and AgGaSe2, both begun in the structure of AgInSe2, which is a measured one from the Crystallography Open Database"}, "values": {"band_gap_eV": 1.36, "band_gap_with_spin_orbit_eV": 1.33, "gap_type": "direct", "valence_top_at": "Γ", "conduction_bottom_at": "Γ", "bowing_at_this_x_eV": 0.13, "end_members_gaps_in_this_structure_eV": {"AgInSe2": 0.93, "AgGaSe2": 1.44}, "mixing_energy_meV_per_atom": 1.7, "interaction_parameter_eV_per_shared_site": 0.062, "formation_energy_eV_per_atom": -0.511, "density_g_per_cm3": 5.7, "volume_Å3_per_atom": 24.84, "volume_above_vegards_law_percent": -0.1, "mean_nearest_neighbour_distances_Å": {"In–Se": 2.58, "Ga–Se": 2.41}}, "ground_state": {"method": "r²SCAN+rVV10", "program": "dft", "energy_above_hull_meV_per_atom": 2}, "notes_on_the_results": {"notes": ["The structure is the supercell's average, in AgInSe2's symmetry, and the atoms lie up to 0.23 Å from its sites. A learned potential took the relaxation's first steps, and DFT finished it."]}, "run_times": {"this_property": ["r²SCAN+rVV10 single point, 5 runs (8 atoms): from 6 s (75 k-points, spin-polarised, light settings) to 20 s (200 k-points) on 4 vCPUs, summing to 59 s.", "r²SCAN+rVV10 relaxation (8 atoms, 75 k-points, 5 steps): 15 s on 4 vCPUs (Intel Xeon 6975P-C).", "r²SCAN+rVV10 single point with band energies, 3 runs (8 atoms, 5×5×5 k-mesh): from 12 s to 35 s (both of those: bands at 3 k-points) on 4 vCPUs, summing to 62 s.", "The learned potential PET-MAD, first guess at the structure, which DFT may not use (8 atoms): 15 s on 4 vCPUs (AMD EPYC).", "r²SCAN+rVV10 single point, 7 runs (8 atoms): from 11 s (75 k-points, spin-polarised) to 14 s (96 k-points) on 4 vCPUs (AMD EPYC), summing to 89 s.", "r²SCAN+rVV10 relaxation, 2 runs (8 atoms): 11 s (75 k-points, 4 steps) and 18 s (5×5×5 k-mesh, 5 steps) on 4 vCPUs (AMD EPYC).", "r²SCAN+rVV10 relaxation (96 atoms, 2×2×2 k-mesh, 4 steps): 2.8 min on 16 vCPUs (AMD EPYC).", "r²SCAN+rVV10 single point with band energies, 4 runs (8 atoms): from 8 s (12 k-points, bands at 3 k-points) to 18 s (147 k-points, bands at 70 k-points) on 4 vCPUs (AMD EPYC), summing to 46 s.", "r²SCAN+rVV10 single point with band energies (96 atoms, 1 k-point, bands at 1 k-point): 34 s on 16 vCPUs (AMD EPYC).", "The learned potential PET-MAD, relaxations of the shaken end members, with the choice of their supercell (96 atoms): 3.3 min on 4 vCPUs (AMD EPYC).", "HSE06 single point with band energies, 4 runs (8 atoms, bands at 3 k-points): from 22 s (12 k-points) to 28 s (75 k-points) on 16 vCPUs (AMD EPYC), summing to 1.7 min.", "icet and the learned potential PET-MAD, search for a special quasirandom structure, and its relaxation to start DFT from (96 atoms): 39 s on 4 vCPUs (AMD EPYC).", "r²SCAN+rVV10+SOC single point with band energies, 2 runs (8 atoms, 12 k-points, bands at 3 k-points): 23 to 26 s each on 4 vCPUs (AMD EPYC).", "HSE06 single point with unfolded bands (96 atoms, 1 k-point, bands at 1 k-point): 29 min on 32 vCPUs (AMD EPYC).", "Together these used 18 vCPU-hours.", "Its runs, timed or not, include those on its pure end members."]}}